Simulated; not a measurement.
{"formula": "Y2FeAlC", "space_group": "P4/mmm", "property": "optical response and colour of a metal", "method": {"name": "r²SCAN", "program": "dft", "known_error": "In our tests on 21 metals, its reflectance near 633 nm missed the measured one by 4 percentage points in the median, but by 19 to 28 in copper, TiN and AuAl₂, and in an earlier test by 38 in VN."}, "notes": ["The spectrum is that of independent particles, without local fields or spin–orbit coupling. The free electrons' damping isn't calculated, but taken as 0.1 eV. The transitions between bands are smeared by 0.1 eV, and their lifetimes, which would smooth peaks and dips, are left out.", "A reflectance is a flat surface's at normal incidence, and the colour is that of its mirror reflection in daylight. They and ε are means over polarisations. The film is free-standing and has that mean ε, and the sunlight is AM1.5G. The sphere is far smaller than the wavelength, and a value for a range is a mean over photon energy.", "These are the figures of the magnetic order that is given, and can change much with that order. The plasma energy and colour can be far off if the moments are false.", "The lowest plasmon is taken as the first energy at which ε₁ rises through zero with an ε₂ under 2, or under 5 if that zero is sharp. The strongest peak of energy loss can lie far higher. Over 8 eV ε₁ often grazes zero, so the plasmon can be many eV wide, and another zero could have counted. Its energy hasn't been tested against measurement.", "The remaining notes are on the crystal's structure and ground state.", "r²SCAN puts the magnetic metals Cr, Fe and Co too low in energy beside many of their compounds, so one that has been made can seem unstable, most of all where that element is among its competing phases.", "r²SCAN can give a metal moments that are too large, or that the real one lacks, and can choose the wrong order."], "structure": {"cell": {"a": 4.999, "c": 3.759}, "sites": [["Y", "2e", 0, 0.5, 0.5], ["Fe", "1a", 0, 0, 0], ["Al", "1c", 0.5, 0.5, 0], ["C", "1b", 0, 0, 0.5]], "relaxed_in": "r²SCAN", "starting_structure": "a calculated one from the Open Quantum Materials Database"}, "values": {"unscreened_plasma_energy_of_free_electrons_eV": 3.22, "least_unscreened_plasma_energy_over_polarisations_eV": 2.3, "polarisation_of_plasmon_and_onset": "across c", "lowest_plasmon_eV": 14.45, "interband_onset_eV": null, "reflectance_percent": {"450 nm": 50, "550 nm": 56, "633 nm": 51, "650 nm": 50}, "permittivity_at_633_nm": {"ε1": 7.3, "ε2": 22}, "interband_ε2": {"0.5 eV": 30, "0.75 eV": 23, "1 eV": 15, "1.25 eV": 15, "1.5 eV": 18, "2 eV": 22, "3 eV": 13, "5 eV": 4.9}, "colour_CIELAB": {"L*": 79, "a*": -4, "b*": 4, "C*": 5}, "sunlight_absorbed_by_an_opaque_piece_percent": 48, "daylight_through_a_10_nm_film_percent": 21, "width_of_hyperbolic_range_eV": 0.0, "absorption_of_a_small_sphere_in_water_um2_per_um3": {"400 to 700 nm": 14, "700 to 1350 nm": 6.6}, "mean_interband_ε2_from_800_to_2500_nm": 19}, "ground_state": {"method": "r²SCAN", "program": "dft", "energy_above_hull_meV_per_atom": 77, "magnetic_order": "antiferromagnetic"}, "notes_on_the_results": {"notes": ["The free electrons' plasma energy is 3.22 eV (3.6 across c and 2.3 along c). The plasmon is given for light polarised across c, where the crystal conducts best. That polarisation's ε₁ first rises through zero at 1.20 eV, but with an ε₂ of 11 that is too damped to count as a plasmon. The lowest zero that is sharp, or has little loss, is the plasmon at 14.45 eV.", "Up to 8 eV, the mean ε₂ of the transitions between bands has a local peak of 23 at 2.1 eV. For light polarised across c, the ε₂ of the transitions between bands is already over 1 at 0.3 eV, the lowest energy that is looked at, so no onset is given. A clear window, in which it stays under 1 just above the plasmon, is looked for only where the plasmon lies under 5 eV.", "At 633 nm, by axis, ε is 12 + 18i across c and −1.2 + 30i along c. Depending on the polarisation, it reflects 47% across c and 61% along c, a contrast of 14 points.", "Between 0.5 and 5 eV, a small sphere of it in water absorbs with its most prominent peak at 1.22 eV, where its cross-section for each volume is 7.7 μm² per μm³ and ε is 0.41 + 11i for the polarisation that absorbs most. By 5 eV that cross-section has risen further, to 84. The sphere's plasmon needs ε₁ near −3.5 and a small ε₂.", "From 0.37 eV to 1.20 eV, ε₁ is negative for one polarisation and positive for another, and that is the widest of several such stretches. But to count as hyperbolic it has to be larger in size than ε₂ in both, and no such range is 0.05 eV wide. Within that stretch it comes nearest at 0.82 eV, where ε is −14 + 22i across c and 15 + 22i along c."]}, "run_times": {"this_property": ["r²SCAN single point with independent-particle optics (10 atoms, 490 k-points, 245-point k-mesh for the optics, 132 bands, k·p interpolation between the k-points, spin-polarised): 43 s on 16 vCPUs (AMD EPYC)."]}}